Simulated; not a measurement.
{"formula": "HoPO4", "space_group": "I4_1/amd", "property": "the elastic constants, and the bulk, shear and Young's moduli", "method": {"name": "small strains, starting from the crystal as relaxed in vdW-DF-cx", "program": "VASP 6.6.1", "run_in": "vdW-DF-cx", "as_run": ["VASP strained the relaxed crystal, in vdW-DF-cx."], "in_general": "The cell is strained slightly along each independent direction, its atoms are relaxed, and the elastic constants are read from the stresses, in the ground state's own method and magnetic order. The moduli are Hill's means for a dense polycrystal at 0 K. They say how a perfect crystal gives at first, and nothing of when it yields or breaks. Our DFT code, VASP or ABINIT gives the forces and stresses, and our own scripts fit the constants to them. Outside our DFT code they also relax the atoms, and they correct VASP's stress for its cutoff.", "caveats": ["Our PAW files hold the 4f electrons of Ho in the core, as those of a trivalent ion, so its 4f moments and levels are left out unless a method treats that shell by name."]}, "notes": ["VASP strained the relaxed crystal, in vdW-DF-cx."], "caution": "Some of these results are doubtful; see the notes after them.", "structure": {"origin_choice": 2, "cell": {"a": 6.861, "c": 6.002}, "sites": [["Ho", "4a", 0, 0.75, 0.125], ["P", "4b", 0, 0.25, 0.375], ["O", "16h", 0, 0.0736, 0.2135]], "relaxed_in": "vdW-DF-cx", "starting_structure": "a measured one from the Crystallography Open Database"}, "values": {"bulk_modulus_in_GPa": 155, "shear_modulus_in_GPa": 67, "Young's_modulus_in_GPa": 175}, "notes_on_the_results": {"notes": ["Elastic constants in GPa (atoms relaxed under strains of about 1%, x along a and y in the plane of a and b): C₁₁ = 293, C₁₂ = 32.0, C₁₃ = 100, C₃₃ = 375, C₄₄ = 77.7, C₆₆ = 17.7.", "A polycrystal, by Hill's mean: bulk modulus 155 GPa, shear modulus 66.7 GPa, Young's modulus 175 GPa, Poisson's ratio 0.31. The crystal is so anisotropic that the mean is only a rough guide, since Reuss's and Voigt's bounds put the shear modulus between 50.3 and 83.1 GPa."]}, "run_times": {"this_calculation": ["The learned potential PET-OMat, finite-difference Hessian to precondition DFT's relaxation, 4 runs (12 atoms): 9 to 12 s each on 4 vCPUs (AMD EPYC), summing to 40 s.", "VASP, vdW-DF-cx relaxation in a fixed cell for the elastic constants, 4 runs (12 atoms, 5×5×5 k-mesh): from 90 s to 3.1 min (both of those: 2 steps) on 16 vCPUs, summing to 10 min.", "Together these used 2.7 vCPU-hours."]}}